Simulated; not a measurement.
{"reaction": "SnCl3 → SnCl2 + Cl", "what": "Loss of Cl from tin trichloride as a radical, in the gas", "about": "Each species is calculated as one uncharged molecule in vacuum, in its lowest form found, whatever its form in a real solid, liquid or vapour. Molecules are chosen to fill series, and some have never been made.", "series": ["Loss of Cl from MCl3 as a radical, in the gas", "Loss of X from SnX3 as a radical, in the gas", "Loss of Cl from SnClₙ as a radical, in the gas"], "method": {"program": "The DFT code, in Gaussian basis sets, with all electrons and scalar relativity (X2C).", "structures": "Shapes, conformers and spins were searched with the learned potential OrbMol-v2. The lowest few of each spin were then relaxed in PBE0-D3(BJ), which also gave the harmonic vibrations. That used x2c-TZVPPall on C and H, and the energies' basis on other atoms.", "energies": "Single points on those structures, each with a search for lower electronic states, in x2c-TZVPPall (quadruple zeta from K on) with added diffuse functions, and with no counterpoise correction. Open shells are unrestricted, and so is a singlet where that lowers it. Each species has the spin that is lowest in ωB97M-V, which is the main method. ωB97M(2) is a double hybrid.", "CCSD(T)": "On restricted Hartree–Fock orbitals, in x2c-TZVPPall, plus MP2's change on going to x2c-QZVPPall with added diffuse functions. Hf to Hg instead have cc-pwCVTZ-PP and cc-pwCVQZ-PP, with core potentials. The valence is correlated, with any shells just under it, and the rest is frozen. It isn't extrapolated to a complete basis.", "thermal_terms": "An ideal gas at 1 bar, of rigid rotors with PBE0-D3(BJ)'s unscaled harmonic vibrations. The entropy of modes under about 100 cm⁻¹ is damped by Grimme's formula. Only one conformer counts, so entropies and free energies of floppy molecules are rough. All the methods share these terms, and the spin–orbit shift.", "charges_and_bond_orders": "Intrinsic charges and spin populations come from the DFT code's own form of intrinsic atomic orbitals, and bond orders are Wiberg–Mayer indices in similar orbitals.", "spin_orbit_coupling": "Its shift is that of self-consistent two-component PBE0, in a triple-zeta basis with spin–orbit core potentials on heavy atoms. A light degenerate radical has its first-order lowering instead, and a free F, Cl or Br atom has its hydride's shift plus that lowering (an atom's from the DFT code's built-in PBE atom)."}, "check_against_measurements": "On 36 measured main-group bond enthalpies (nearly all to H, halogens or alkyls, and none of them to Ga or In), ωB97M-V is off by a mean of 10 kJ/mol (3.1%), and passes the marks that were set beforehand. Its changes between like molecules are 18% off, and 40 of the 40 clear ones have the right sign. The other methods' mean errors are PBE0-D3(BJ) 4.7% on 39, r²SCAN-D4 5.4% on 39, ωB97M(2) 3.3%, CCSD(T) 3.3% on 38. Cases that the two ωB97M functionals were probably fitted to don't count for those.", "check_of_the_search": "Of 139 random reactions that were searched again, with 2.5 times the effort and other random starts, 0 of 263 species and 2 of 32 saddles came out over 4 kJ/mol lower. The largest fall in a barrier was 41 kJ/mol (13%). The reaction enthalpies moved by a mean of 0.1 kJ/mol (0.04%). That leaves out 1 whose repeat hadn't ended.", "products_less_reactants": {"enthalpy_at_298_K_kJ_per_mol": {"ωB97M-V": 183.2, "PBE0-D3(BJ)": 189.4, "r²SCAN-D4": 199.4, "ωB97M(2)": 176.7, "CCSD(T)": 165.5}, "agreement": "The 5 values agree on its sign. They span 34 kJ/mol, or 18% of ωB97M-V's.", "its_parts_kJ_per_mol": {"ωB97M-V electronic energy": 188.9, "spin–orbit shift": -3.7, "PBE0-D3(BJ) zero-point energy": -3.4, "heating to 298 K": 1.5}, "PBE0-D3(BJ)_entropy_at_298_K_J_per_mol_K": 123, "ωB97M-V_Gibbs_energy_at_1_bar_kJ_per_mol": {"298 K": 147, "500 K": 121, "700 K": 95}, "D3(BJ)_dispersion's_part_of_PBE0's_value_kJ_per_mol": 5.3}, "the_broken_bond_in_PBE0-D3(BJ)": {"ligand": "Cl", "distances_Å": {"Sn–Cl": 2.332}, "bond_order": 0.89, "relaxed_force_constant_N_per_m": 207, "ligand's_intrinsic_charge_e": -0.33, "ligand's_Bader_charge_e": -0.53, "electronic_energy_to_part_the_unrelaxed_fragments_kJ_per_mol": 200, "their_relaxation_afterwards_kJ_per_mol": {"the rest": -7, "the ligand": 0}}, "ceilings_on_the_rate": {"method": "A rough ceiling, as no path was searched: the equilibrium constant, times the rate at which the two products would rejoin if every collision of hard spheres 5 Å across did so, and at most kT/h. A barrier to rejoining, a change of spin or the need to line up makes the real rate lower, perhaps by powers of ten. It's the forward rate alone, in the high-pressure limit, so a small molecule at a reactor's pressure can be far slower, and a surface far faster. The rates aren't checked against measurements, and an error of 10 kJ/mol changes one 8-fold at 300 °C. The methods share their entropies, whose error can be tenfold too, and isn't in the spread.", "200 °C": {"log10_of_the_rate_per_s": {"ωB97M-V": -3.9, "PBE0-D3(BJ)": -4.6, "r²SCAN-D4": -5.7, "ωB97M(2)": -3.2, "CCSD(T)": -1.9}, "spread_across_methods_in_powers_of_ten": 3.7, "in_ωB97M-V": {"set_by": "the products' parting", "ΔH_kJ_per_mol": 183, "log10_of_the_prefactor_of_exp(−ΔH/RT)_per_s": 16.3}}, "300 °C": {"log10_of_the_rate_per_s": {"ωB97M-V": -0.3, "PBE0-D3(BJ)": -0.9, "r²SCAN-D4": -1.8, "ωB97M(2)": 0.2, "CCSD(T)": 1.3}, "spread_across_methods_in_powers_of_ten": 3.1, "in_ωB97M-V": {"set_by": "the products' parting", "ΔH_kJ_per_mol": 183, "log10_of_the_prefactor_of_exp(−ΔH/RT)_per_s": 16.3}}, "400 °C": {"log10_of_the_rate_per_s": {"ωB97M-V": 2.1, "PBE0-D3(BJ)": 1.6, "r²SCAN-D4": 0.9, "ωB97M(2)": 2.6, "CCSD(T)": 3.5}, "spread_across_methods_in_powers_of_ten": 2.6, "in_ωB97M-V": {"set_by": "the products' parting", "ΔH_kJ_per_mol": 183, "log10_of_the_prefactor_of_exp(−ΔH/RT)_per_s": 16.3}}}, "species": [{"species": "SnCl3", "name": "tin trichloride", "formula": "Cl3Sn", "spin": "doublet", "⟨S²⟩_in_ωB97M-V": 0.755, "starts_relaxed": {"by the learned potential": 16, "by DFT, until clearly higher": 3}, "in_PBE0-D3(BJ)": {"bonds_to_the_centre": [{"ligand": "Cl", "count": 3, "distances_Å": {"Sn–Cl": 2.331}, "bond_order": 0.89, "relaxed_force_constant_N_per_m": 207, "ligand's_intrinsic_charge_e": -0.33}], "angles_degrees": {"Cl–Sn–Cl": [108]}, "centre's_charge_e": {"intrinsic": 1.0, "Bader": 1.58}, "centre's_intrinsic_spin_population": 0.59, "dipole_moment_D": 1.97, "highest_filled_level_eV": -7.72, "orbital_gap_eV": 2.65, "zero_point_energy_kJ_per_mol": 8.3, "entropy_at_298_K_J_per_mol_K": 348, "strongest_harmonic_infrared_bands_[cm⁻¹,km/mol]": [[118, 6], [345, 10], [366, 146]], "atoms_Å": "Sn 0.000 0.000 0.000; Cl -1.473 1.237 1.317; Cl 0.089 1.012 -2.099; Cl 2.119 0.175 0.958"}}, {"species": "SnCl2", "name": "tin dichloride", "formula": "Cl2Sn", "spin": "singlet", "spins_tried": ["singlet", "triplet"], "starts_relaxed": {"by the learned potential": 14, "by DFT, until clearly higher": 6}, "in_PBE0-D3(BJ)": {"bonds_to_the_centre": [{"ligand": "Cl", "count": 2, "distances_Å": {"Sn–Cl": 2.364}, "bond_order": 0.95, "relaxed_force_constant_N_per_m": 193, "ligand's_intrinsic_charge_e": -0.39}], "angles_degrees": {"Cl–Sn–Cl": [98]}, "centre's_charge_e": {"intrinsic": 0.79, "Bader": 1.21}, "dipole_moment_D": 3.18, "highest_filled_level_eV": -8.05, "orbital_gap_eV": 4.89, "zero_point_energy_kJ_per_mol": 4.9, "entropy_at_298_K_J_per_mol_K": 305, "strongest_harmonic_infrared_bands_[cm⁻¹,km/mol]": [[120, 3], [339, 99], [357, 48]], "atoms_Å": "Sn 0.000 0.000 0.000; Cl -2.146 -0.925 0.359; Cl 0.854 -1.678 -1.430"}}, {"species": "Cl", "name": "chlorine atom", "formula": "Cl", "smiles": "[Cl]", "spin": "doublet", "⟨S²⟩_in_ωB97M-V": 0.752}], "run_times": ["search over shapes, conformers and spins, with the learned potential OrbMol-v2, 2 runs (3 to 4 atoms): 10 to 23 s each on 4 vCPUs (AMD EPYC, Intel Xeon).", "PBE0-D3(BJ) relaxations and vibrations, in the DFT code, 3 runs (1 to 4 atoms): 5 to 277 s each on 4 vCPUs (AMD EPYC, Intel Xeon).", "single points in four functionals, with PBE0's charges and bond orders, in the DFT code, 3 runs (1 to 4 atoms): 7 to 46 s each on 4 vCPUs (AMD EPYC, Intel Xeon).", "PBE0 single points without and with spin–orbit coupling, in the DFT code, 3 runs (2 to 4 atoms): 3 to 43 s each on 4 vCPUs (AMD EPYC).", "CCSD(T) in a triple-zeta basis, and MP2 in a quadruple-zeta one, in the DFT code, 2 runs (3 to 4 atoms): 8 to 57 s each on 8 vCPUs (AMD EPYC).", "CCSD(T) in a triple-zeta basis, and MP2 in a quadruple-zeta one, in the DFT code (1 atoms): 4 s on 4 vCPUs (AMD EPYC).", "PBE0-D3(BJ) single points of the two unrelaxed fragments, in the DFT code (3 atoms): 9 s on 4 vCPUs (AMD EPYC)."]}